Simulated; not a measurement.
{"formula": "BaAg2O2", "space_group": "I4_1/amd", "property": "lattice thermal conductivity", "of": {"temperature_K": 600}, "method": {"name": "the phonons' Boltzmann equation with three-phonon, four-phonon and isotope scattering, and wave-like tunnelling between branches, on forces from r²SCAN", "program": "The DFT code, phono3py 4.13 and FourPhonon 1.3, with our own scripts for the force constants", "known_error": "In our tests near 300 K, some in PBEsol, crystals that were too anharmonic for this method or had imaginary modes came out at 0.3 to 4 times the measured value."}, "notes": ["The crystal is taken as perfectly ordered, and any mixing of its elements on one kind of site, as in a solid solution, would usually lower the conductivity, and greatly if their masses differ widely.", "Wavevectors q are in the reciprocal axes of the conventional cell.", "The remaining notes are on the crystal's structure and ground state.", "r²SCAN puts Cu's and Ag's filled d levels too high, so such a compound's gap is typically 0.8 to 1.5 eV too narrow, and can close."], "caution": "Some of these results are doubtful; see the notes after them.", "structure": {"origin_choice": 2, "cell": {"a": 5.856, "c": 10.812}, "sites": [["Ag", "8c", 0, 0, 1], ["Ba", "4b", 0, 0.25, 0.375], ["O", "8e", 0, 0.25, 0.1363]], "relaxed_in": "r²SCAN", "starting_structure": "a calculated one from the Open Quantum Materials Database"}, "values": {"conductivity_W_per_m_K": null}, "ground_state": {"method": "r²SCAN", "program": "dft", "energy_above_hull_meV_per_atom": 17, "magnetic_order": "none"}, "notes_on_the_results": {"notes": ["The conductivity isn't settled, since in displacements as large as thermal motion's at 600 K the cubic forces are 35.6% of the harmonic ones, and we trust force constants of the lattice at rest only up to 30%. The fitted force constants give no imaginary phonon.", "Its phonons' widths are on average 24.6% of their frequencies, counting none as over 100%, where we trust this perturbation theory only up to 8%. Without four-phonon scattering, whose calculated rates are unsure once they are so high, the mean width would be 12.1%. The solution itself came to 0.77 W/(m K), as a mean over directions. That and the figures below may be far off, and count as no values. In our tests, crystals that were too anharmonic mostly came out at 0.4 to 0.9 times their measured conductivities, but CuI at 4 times. The force constants were fitted to the forces in 82 randomly displaced supercells, with Born charges found by perturbation theory with r²SCAN.", "By direction, the solution came to 0.74 W/(m K) in the plane of a and b, and 0.82 along c.", "The heat capacity is 2.17 MJ/(m³ K). In displacements as large as classical thermal motion's, the cubic forces are 36% of the harmonic ones. The strongest bonds set that figure, which says little of a loosely held atom. Over all the modes, most of which carry little heat, the phonons' widths are on average 24.6% of their frequencies, and would be 12.1% without four-phonon scattering. Four-phonon collisions make 36% of the scattering of those that carry the heat.", "Half of the heat is carried by phonons below 39 cm⁻¹, and nine tenths below 200, in a spectrum that reaches 569 and whose widest gap runs from 243 to 385. Half is carried by free paths of over 2.4 nm, in modes that hold 2.3% of the heat capacity. Half is carried by phonons that are faster than 1.5 km/s, and half by those that live longer than 1.5 ps. These medians follow whichever modes still carry the heat, so more scattering can raise them.", "By frequency, in steps of 50 cm⁻¹ from zero, the shares of the heat are 64, 16, 8, 2, 1, 0, 0, 0, 3 and 2%, with 3% above 500. By branch, counted from the lowest at each wavevector, the first 6 carry 31, 18, 10, 6, 7 and 3%, and the other 24 together 26%.", "These are the 8 modes with the largest shares of the heat on this mesh of 810 wavevectors, each with its number of equivalent wavevectors, its frequency, speed and lifetime, and their joint share: branch 1 at q = (1/9, 0, 0), ×4, 9 cm⁻¹, 1.4 km/s, 55 ps, 5.5%; branch 1 at q = (1/9, 0, 1/5), ×8, 14 cm⁻¹, 1.5 km/s, 20 ps, 3.6%; branch 2 at q = (1/9, 0, 0), ×4, 10 cm⁻¹, 1.6 km/s, 26 ps, 3.4%; branch 2 at q = (0, 0, 1/5), ×2, 10 cm⁻¹, 1.6 km/s, 44 ps, 2.6%; branch 1 at q = (0, 0, 1/5), ×2, 10 cm⁻¹, 1.6 km/s, 44 ps, 2.6%; branch 4 at q = (1/9, 0, 1/5), ×8, 35 cm⁻¹, 3.7 km/s, 2.1 ps, 2.3%; branch 3 at q = (0, 0, 1/5), ×2, 30 cm⁻¹, 4.6 km/s, 4.2 ps, 2.1%; branch 1 at q = (1/9, 1/9, 0), ×4, 15 cm⁻¹, 1.6 km/s, 18 ps, 1.8%. The modes nearest Γ also stand for the longer waves that the mesh misses, so their shares, and those of the lowest frequencies, depend on the mesh. The four-phonon rates are sampled at random, so the lifetime and share of a mode that is scattered mostly that way can be far off.", "It would be 39% higher without four-phonon scattering, the same with one isotope of each element, and the same by relaxation times, which treat every collision as resisting the flow. Tunnelling between modes gives 45% of it, or 0.34 W/(m K), which is left out of the shares of the heat above. Our own correction for the longest sound waves, which phono3py's mesh samples poorly, gives 6% of the conductivity. In grains of 100 nm, whose walls scatter every phonon, it is 0.72 W/(m K), or 94% as much. That includes 0.34 W/(m K) of tunnelling, which was calculated again with the walls' scattering added to the modes' widths. Of the heat in those grains, tunnelling aside, half is carried below 45 cm⁻¹ and nine tenths below 391, and the lowest three branches carry 53%. With tunnelling, the conductivity within such a grain is 0.70 W/(m K) along a, 0.70 along b and 0.76 along c. Tunnelling isn't calculated again for the mean values without four-phonon scattering and with one isotope of each element, but is held at 0.34 W/(m K).", "By the fitted force constants, the lowest optical mode at Γ is 34 cm⁻¹, with 84% of its kinetic energy on Ag and 15% on Ba; and the lowest mode of the waves that double the cell, at the zone-boundary point q = (0, 0, 1), is 29 cm⁻¹, moving the atoms mostly perpendicular to c, with 92% of its kinetic energy on Ag. Under 40 cm⁻¹ the fit can be off by tens of cm⁻¹, and can hide a weak instability. A mode can be low because its atoms are heavy, so these shares needn't show which atom is held most loosely.", "At 600 K its phonons are strongly damped. Heat then also shifts their frequencies, which is left out, and can change the value by a third or more.", "A separate calculation of its harmonic spectrum, by frozen waves, found no imaginary mode at its own wavevectors.", "The remaining notes are on the crystal's structure and ground state.", "The crystal's relaxation began in space group C2/c with 10 atoms in the primitive cell, and ended within 0.03 Å of the higher symmetry of space group I4_1/amd."]}, "run_times": {"this_property": ["Drawing of randomly displaced supercells: 1 s on 4 vCPUs (AMD EPYC).", "r²SCAN single point, 28 runs: from 5 s to 21 s (both of those: 50 atoms, 6 k-points) on 16 vCPUs, summing to 5.0 min.", "r²SCAN single point, 58 runs: from 14 s (30 atoms, 4 k-points) to 47 s (40 atoms, 2×2×2 k-mesh) on 4 vCPUs (Intel Xeon), summing to 28 min.", "r²SCAN DFPT permittivity and Born charges with their ground state (10 atoms, 75 k-points, further k-points of its own for the field's response): 49 s on 16 vCPUs (Intel Xeon).", "phono3py and FourPhonon, phonon Boltzmann transport with three-phonon scattering and randomly sampled four-phonon processes, after a fit of force constants to given forces (10 atoms, 810 three-phonon q-points): 2.4 min on 16 vCPUs (Intel Xeon).", "Together these used 4.1 vCPU-hours."]}}